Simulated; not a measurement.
{"material": "amorphous SiO₂/largely crystalline HfO₂ with an oxide layer of 75% Pm and 25% Pb", "family": "dipole layers between amorphous silica and largely crystalline hafnia", "design": {"dopant": "Pm", "codopant": "Pb", "share": 25}, "added_cations_1e14_per_cm2": {"Pb": 1.81, "Pm": 5.44}, "method": "Learned potentials made this structure. NEP89 quenched the two films, and PET-MAD relaxed them, and then, with every mass set to 25 u, melted the middle of the stack at 5000 K, held it at 3200 K for 4.5 ps, cooled it to 1400 K in 9 ps and then to 100 K, and relaxed it. r²SCAN in our DFT code at 500 eV (PAW, Γ point, dipole correction) then relaxed it for up to 12 steps, towards 0.12 eV/Å. Atoms tagged 0 stayed where the potentials put them, and those tagged 2 moved as one body. The undoped stacks' and crystalline oxides' values were calculated beforehand in our DFT code, with the same PAW files. A threshold shift is the vacuum step of a blank, which is the same stack with a layer of HfO₂, less this stack's. The learned potential is poor for open 4f shells, so it melted La in place of Pm, and only the DFT relaxation tells the two apart. There Pm is trivalent, with its 4f electrons held in the core, so their levels are left out of the gap.", "check_against_measurements": "This method missed its check: for six elements, differences between mean shifts were 0.32 V off, where 0.25 was allowed and predicting no change gives 0.44. That supports a large change's direction, and not its size. The other quantities are unchecked. No measured shift was compared for Pb. No measured shift was compared for Pm.", "limits": "There is no silicon channel, gate metal or fixed charge, and the layer was put at the interface by hand. The potentials have no explicit long-range electrostatics. PET-MAD's energies favour large dipoles more than r²SCAN's do, so it probably exaggerates differences between layers. The slab's free faces can set its gap. The melt's height is fixed by an assumed volume for each oxide, which the added thickness mostly repeats.", "note": "This is one small glass. Its step scatters from glass to glass by 0.6 to 1.2 V, depending on the layer, so only the mean of many is a prediction. A state's shares are as our DFT code divides it among the atoms, and another division would give other shares.", "caution": "Some of these results are doubtful; see the notes after them.", "zero_of_the_shifts": "The blank only adds HfO₂ to HfO₂, which should shift nothing, yet its vacuum step lies 0.26 ± 0.05 V from that of the stack with no layer, for an unknown cause. So the zero of these shifts is unsure by about that much, and those from the blank were mostly more negative than the measured ones.", "threshold_shift_of_all_cells_V": {"mean": -0.621, "standard_error": 0.069, "cells": 128, "mean_from_the_stack_with_no_layer": -0.356}, "r2SCAN": {"vacuum_step_hafnia_less_silica_eV": -0.516, "slab_gap_eV": 3.521, "highest_filled_state_shares": {"O": 0.76, "Si": 0.02, "Hf": 0.03, "Pm": 0.0, "Pb": 0.18}, "lowest_empty_state_shares": {"O": 0.41, "Si": 0.0, "Hf": 0.59, "Pm": 0.0, "Pb": 0.0}, "threshold_shift_V": -1.186, "largest_force_left_eV_per_angstrom": 0.118, "dopants": {"Pb": {"effective_coordination_number": 4.39, "oxygen_bond_angstrom": 2.419, "share_of_its_oxygens_on_Si": 0.5, "share_of_its_oxygens_on_Hf": 0.5}, "Pm": {"effective_coordination_number": 5.33, "oxygen_bond_angstrom": 2.362, "share_of_its_oxygens_on_Si": 0.48, "share_of_its_oxygens_on_Hf": 0.55}}, "Si_O_Si_bridges": 41, "oxygens_on_one_Si": 14, "O_O_bonds": 0}, "structure_from_the_learned_potentials": {"cell_angstrom": [10.5, 10.5, 29.0], "elements": "O O O O O Si Si Si Si O Si Si O O O O O O O O Si Si O O Si Si O O O O Si O O Si Si O O Si O O Si Si Si Si O Si O O O O O O Si Si O O O Si O O O O O Si O O O O O Si O O Hf O Hf Hf Hf Hf O O O O O O O O O O O Hf O O O O O O O O O O O O O O Hf Hf Hf O O O O O Hf Hf Hf O O O O O Hf Hf Hf Hf Hf Hf O Hf O Hf Hf O O O O O Hf Hf O O Hf O O O O O O Pm Pm Pm Pb O Pm Pm O O Pm O O O Pb O O", "tags": "0110100111100100111001010110001111000011111110111000011100000000001110012211112111212112212221211212122112122121212112121221222211221111212221121111111111111111111", "positions_angstrom": [[1.5, 6.109, 8.434], [7.498, 9.075, 17.562], [10.19, 9.952, 11.736], [9.453, 1.032, 5.107], [9.734, 7.353, 12.48], [4.208, 8.184, 6.112], [9.647, 2.476, 5.902], [2.908, 7.157, 14.898], [9.805, 8.358, 11.306], [5.456, 9.122, 12.936], [7.528, 3.884, 9.328], [3.072, 6.487, 8.301], [7.533, 4.379, 7.803], [9.635, 4.416, 12.216], [8.498, 3.562, 5.488], [2.8, 2.696, 7.426], [2.272, 1.413, 9.727], [0.854, 3.374, 10.542], [3.402, 3.742, 10.311], [9.347, 2.106, 7.465], [7.524, 4.675, 6.217], [10.026, 4.259, 10.681], [7.769, 8.031, 7.546], [5.418, 0.783, 10.974], [6.704, 9.218, 7.576], [0.087, 6.77, 8.83], [4.258, 6.415, 14.371], [3.265, 4.152, 5.342], [8.193, 6.123, 5.832], [9.105, 8.671, 5.306], [2.262, 2.646, 10.805], [6.156, 7.292, 16.25], [9.248, 0.575, 9.576], [5.951, 8.633, 17.097], [9.963, 10.041, 5.618], [0.976, 9.902, 5.099], [5.645, 8.907, 6.391], [2.952, 1.328, 8.291], [7.86, 1.089, 11.666], [2.567, 2.007, 12.243], [6.313, 4.728, 11.869], [3.388, 5.267, 10.917], [8.834, 10.499, 10.996], [6.571, 1.913, 11.071], [9.887, 5.594, 9.693], [2.338, 2.895, 5.87], [8.565, 1.896, 15.664], [3.672, 6.473, 9.814], [6.958, 5.032, 10.378], [3.351, 7.867, 7.465], [0.69, 3.065, 5.737], [9.98, 10.101, 7.241], [4.397, 5.188, 5.98], [4.853, 10.286, 9.762], [5.952, 9.238, 9.075], [6.895, 5.689, 13.025], [5.934, 4.643, 5.777], [2.359, 10.478, 5.714], [3.961, 5.355, 7.548], [3.424, 9.337, 5.292], [2.252, 0.192, 7.346], [2.692, 1.472, 5.119], [4.458, 0.77, 8.554], [8.807, 7.499, 6.439], [10.143, 7.243, 7.302], [4.354, 6.725, 5.365], [0.054, 8.022, 9.885], [8.909, 3.352, 9.92], [6.616, 2.548, 9.577], [9.003, 0.622, 8.022], [7.481, 0.161, 7.592], [3.917, 9.345, 10.65], [4.087, 5.07, 23.472], [5.237, 3.319, 23.897], [7.63, 8.583, 19.598], [6.014, 1.553, 19.49], [10.09, 5.518, 19.867], [1.395, 2.524, 16.509], [10.487, 3.329, 23.901], [1.333, 0.013, 20.255], [2.903, 7.234, 16.562], [0.446, 5.519, 18.131], [2.795, 3.327, 23.848], [4.25, 2.964, 19.401], [5.557, 5.07, 22.083], [9.3, 9.956, 19.578], [1.628, 6.23, 14.563], [5.556, 8.572, 22.081], [10.483, 10.328, 23.896], [4.073, 8.683, 19.992], [8.041, 10.326, 23.846], [8.083, 8.576, 21.889], [5.558, 1.574, 22.078], [0.801, 0.813, 15.638], [2.792, 10.324, 23.844], [6.676, 10.231, 20.313], [5.866, 4.68, 17.897], [2.836, 1.579, 21.888], [0.518, 3.616, 15.031], [2.834, 8.578, 21.884], [10.5, 1.943, 18.019], [5.234, 10.322, 23.893], [5.232, 6.82, 23.896], [6.641, 6.724, 20.277], [6.172, 5.743, 15.049], [1.422, 10.329, 22.37], [2.696, 1.704, 19.748], [8.085, 5.075, 21.891], [10.483, 6.825, 23.897], [2.658, 1.422, 17.81], [8.04, 6.829, 23.847], [5.533, 8.349, 18.69], [6.675, 3.323, 22.371], [9.728, 1.884, 19.847], [1.425, 3.329, 22.373], [5.429, 3.991, 15.473], [9.258, 7.315, 19.561], [8.087, 1.578, 21.89], [9.17, 3.78, 19.597], [8.044, 3.326, 23.848], [2.371, 6.147, 18.173], [4.085, 8.572, 23.469], [9.335, 8.575, 23.474], [5.479, 5.073, 19.738], [6.671, 6.822, 22.372], [9.338, 5.075, 23.475], [2.79, 6.827, 23.84], [4.09, 1.572, 23.472], [1.216, 6.804, 20.249], [4.418, 3.144, 17.005], [6.673, 10.324, 22.371], [0.306, 8.578, 22.084], [1.221, 3.034, 20.27], [2.753, 4.336, 17.386], [8.069, 5.226, 15.547], [5.85, 1.856, 17.543], [9.338, 1.578, 23.476], [0.456, 8.756, 19.472], [0.308, 1.581, 22.085], [2.836, 5.072, 21.886], [1.42, 6.826, 22.368], [2.751, 8.719, 14.4], [2.553, 8.495, 18.84], [0.306, 5.076, 22.082], [8.004, 1.582, 18.824], [3.198, 2.346, 15.572], [2.177, 5.502, 11.881], [3.596, 10.306, 12.876], [2.6, 9.775, 16.656], [5.896, 7.831, 11.435], [9.973, 1.914, 13.942], [6.54, 3.348, 20.321], [9.906, 5.69, 14.079], [9.208, 0.105, 17.004], [4.922, 9.665, 16.48], [0.413, 9.052, 17.551], [7.917, 3.484, 17.16], [4.191, 0.17, 19.838], [8.221, 8.948, 10.886], [4.82, 5.371, 11.741], [2.842, 4.263, 13.857], [6.288, 3.116, 12.127], [3.879, 6.276, 19.539]]}, "structure_after_r2SCAN": {"cell_angstrom": [10.5, 10.5, 29.0], "elements": "O O O O O Si Si Si Si O Si Si O O O O O O O O Si Si O O Si Si O O O O Si O O Si Si O O Si O O Si Si Si Si O Si O O O O O O Si Si O O O Si O O O O O Si O O O O O Si O O Hf O Hf Hf Hf Hf O O O O O O O O O O O Hf O O O O O O O O O O O O O O Hf Hf Hf O O O O O Hf Hf Hf O O O O O Hf Hf Hf Hf Hf Hf O Hf O Hf Hf O O O O O Hf Hf O O Hf O O O O O O Pm Pm Pm Pb O Pm Pm O O Pm O O O Pb O O", "tags": "0110100111100100111001010110001111000011111110111000011100000000001110012211112111212112212221211212122112122121212112121221222211221111212221121111111111111111111", "positions_angstrom": [[1.5, 6.109, 8.434], [7.72, 9.588, 17.348], [10.16, 9.998, 11.717], [9.453, 1.032, 5.107], [9.81, 7.419, 12.477], [4.208, 8.184, 6.112], [9.647, 2.476, 5.902], [3.042, 7.452, 14.859], [9.81, 8.404, 11.29], [5.632, 9.195, 12.866], [7.537, 3.921, 9.339], [3.072, 6.487, 8.301], [7.533, 4.379, 7.803], [9.634, 4.499, 12.268], [8.498, 3.562, 5.488], [2.8, 2.696, 7.426], [2.254, 1.447, 9.71], [0.834, 3.344, 10.655], [3.361, 3.795, 10.307], [9.347, 2.106, 7.465], [7.524, 4.675, 6.217], [10.041, 4.297, 10.743], [7.769, 8.031, 7.546], [5.416, 0.847, 10.957], [6.704, 9.218, 7.576], [0.093, 6.784, 8.839], [4.384, 6.68, 14.354], [3.265, 4.152, 5.342], [8.193, 6.123, 5.832], [9.105, 8.671, 5.306], [2.278, 2.65, 10.825], [6.398, 7.731, 16.077], [9.189, 0.592, 9.58], [6.176, 9.087, 16.907], [9.963, 10.041, 5.618], [0.976, 9.902, 5.099], [5.645, 8.907, 6.391], [2.952, 1.328, 8.291], [7.84, 1.134, 11.683], [2.679, 1.977, 12.218], [6.295, 4.832, 11.826], [3.352, 5.33, 10.886], [8.788, 10.522, 11.01], [6.572, 1.98, 11.076], [9.917, 5.609, 9.719], [2.338, 2.895, 5.87], [8.832, 2.231, 15.56], [3.703, 6.516, 9.785], [6.926, 5.099, 10.323], [3.351, 7.867, 7.465], [0.69, 3.065, 5.737], [9.98, 10.101, 7.241], [4.397, 5.188, 5.98], [4.877, 10.306, 9.769], [5.963, 9.238, 9.082], [6.879, 5.905, 12.881], [5.934, 4.643, 5.777], [2.359, 10.478, 5.714], [3.961, 5.355, 7.548], [3.424, 9.337, 5.292], [2.252, 0.192, 7.346], [2.692, 1.472, 5.119], [4.458, 0.77, 8.554], [8.807, 7.499, 6.439], [10.143, 7.243, 7.302], [4.354, 6.725, 5.365], [0.032, 8.064, 9.853], [8.905, 3.404, 9.975], [6.627, 2.582, 9.57], [9.003, 0.622, 8.022], [7.481, 0.161, 7.592], [3.952, 9.364, 10.664], [4.351, 5.512, 23.31], [5.501, 3.761, 23.734], [7.873, 9.037, 19.399], [6.239, 1.978, 19.358], [10.287, 5.953, 19.72], [1.583, 2.82, 16.386], [10.751, 3.771, 23.738], [1.567, 0.446, 20.111], [3.057, 7.634, 16.498], [0.659, 5.948, 18.006], [3.059, 3.769, 23.685], [4.475, 3.353, 19.235], [5.821, 5.512, 21.92], [9.546, 10.402, 19.389], [1.77, 6.52, 14.52], [5.82, 9.014, 21.918], [10.747, 10.77, 23.733], [4.347, 9.097, 19.838], [8.305, 10.768, 23.684], [8.347, 9.018, 21.726], [5.822, 2.016, 21.916], [1.043, 1.107, 15.56], [3.056, 10.766, 23.681], [6.94, 10.666, 20.155], [6.096, 5.136, 17.765], [3.1, 2.021, 21.726], [0.749, 3.88, 14.849], [3.098, 9.02, 21.721], [10.782, 2.287, 17.937], [5.498, 10.765, 23.731], [5.496, 7.263, 23.733], [6.894, 7.17, 20.113], [6.384, 6.109, 14.96], [1.686, 10.771, 22.208], [2.917, 2.085, 19.579], [8.349, 5.517, 21.729], [10.747, 7.267, 23.734], [2.916, 1.737, 17.642], [8.304, 7.271, 23.684], [5.805, 8.795, 18.513], [6.94, 3.765, 22.209], [9.938, 2.344, 19.722], [1.689, 3.771, 22.21], [5.741, 4.324, 15.414], [9.498, 7.773, 19.402], [8.351, 2.02, 21.728], [9.391, 4.223, 19.404], [8.308, 3.768, 23.685], [2.574, 6.558, 18.127], [4.349, 9.014, 23.307], [9.599, 9.018, 23.312], [5.726, 5.538, 19.602], [6.935, 7.264, 22.209], [9.602, 5.517, 23.313], [3.055, 7.27, 23.677], [4.354, 2.014, 23.309], [1.463, 7.227, 20.082], [4.606, 3.565, 16.936], [6.937, 10.766, 22.208], [0.57, 9.02, 21.922], [1.465, 3.463, 20.118], [2.991, 4.773, 17.358], [8.287, 5.563, 15.404], [6.077, 2.289, 17.41], [9.603, 2.02, 23.313], [0.701, 9.185, 19.325], [0.572, 2.023, 21.922], [3.1, 5.514, 21.724], [1.684, 7.268, 22.205], [2.876, 9.009, 14.341], [2.802, 8.975, 18.71], [0.57, 5.519, 21.92], [8.244, 2.021, 18.645], [3.397, 2.834, 15.48], [2.107, 5.635, 11.777], [3.784, 10.383, 12.786], [2.765, 10.093, 16.541], [5.922, 7.845, 11.378], [10.169, 2.141, 13.8], [6.767, 3.788, 20.16], [10.127, 5.831, 14.035], [9.496, 0.538, 16.976], [5.065, 10.058, 16.322], [0.633, 9.446, 17.41], [7.952, 3.768, 16.945], [4.448, 0.601, 19.728], [8.194, 8.954, 10.896], [4.788, 5.447, 11.712], [3.004, 4.547, 13.816], [6.298, 3.219, 12.102], [4.144, 6.772, 19.439]]}, "notes_on_the_results": {"known_limit": "Where our DFT code holds a lanthanide's 4f shell in the core, it uses pslibrary's PAW files with an added f projector. That projector was set by agreement with VASP, so a repeat in VASP isn't wholly independent. "}, "run_times": ["melt and quench of 2 cells with the learned potential PET-MAD, 64 runs (163 atoms): 2,333 to 4,987 s each on 4 vCPUs (AMD EPYC, Intel Xeon).", "r²SCAN relaxation in our DFT code, 128 runs (163 atoms): 156 to 1,598 s each on 16 vCPUs (AMD EPYC, Intel Xeon).", "HSE06 single point in our DFT code, 4 runs (163 atoms): 1,265 to 1,348 s each on 16 vCPUs (AMD EPYC, Intel Xeon)."]}